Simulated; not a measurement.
{"formula": "Tl4V2O7", "space_group": "P-3m1", "property": "infrared spectrum", "method": {"name": "r²SCAN, from the harmonic vibrations at Γ and the Born charges", "program": "dft", "known_error": "In our tests of r²SCAN on 200 measured infrared and Raman lines of 41 crystals, half of the frequencies were within 1.6% and nine in ten within 7%, soft ones worst, but no intensity was compared with a measurement."}, "notes": ["By symmetry, the optical modes are 5A1g + 6Eg, seen in Raman spectra alone; 5A2u + 6Eu, seen in infrared spectra alone; and A1u + A2g, seen in neither.", "Only a few kinds of bond are examined in naming a mode's motion, so it may also stretch others.", "The lines are at their harmonic, transverse frequencies. Stability away from Γ wasn't calculated. Intensities are areas, averaged over directions and for a mole of the formula as it's written. A relative one has the largest as 100, and is null where symmetry forbids the line. Brackets give the direction of the field that is absorbed. Only the main shares of the kinetic energy are given.", "The values leave out spin–orbit coupling.", "The remaining notes are on the crystal's structure and ground state.", "In our tests on thirteen oxides of pentavalent V, the gap in r²SCAN was from 13% narrower than the measured one to 30% wider, and more often wider.", "With spin–orbit coupling a gap in r²SCAN is usually too narrow, so it needn't be nearer the real one than the gap without."], "values": {"infrared_active_lines": 11, "strongest_line_cm-1": 804, "its_intensity_km_per_mol": 7737, "total_intensity_km_per_mol": 12064, "highest_polar_longitudinal_frequency_cm-1": 902, "lines": [{"frequency_cm-1": 28, "symmetry": "Eu (⊥ c)", "relative_intensity": 1, "raman_active": false, "kinetic_energy": "Tl 93%"}, {"frequency_cm-1": 39, "symmetry": "Eg", "relative_intensity": null, "raman_active": true, "kinetic_energy": "Tl 85%"}, {"frequency_cm-1": 44, "symmetry": "A1g", "relative_intensity": null, "raman_active": true, "kinetic_energy": "Tl 100%"}, {"frequency_cm-1": 49, "symmetry": "Eg", "relative_intensity": null, "raman_active": true, "kinetic_energy": "Tl 99%"}, {"frequency_cm-1": 72, "symmetry": "Eu (⊥ c)", "relative_intensity": 5, "raman_active": false, "kinetic_energy": "O 51%, V 27%, Tl 22%", "motion": "shifts V₂O₇ groups"}, {"frequency_cm-1": 73, "symmetry": "A2g", "relative_intensity": null, "raman_active": false, "kinetic_energy": "O 100%", "motion": "turns V₂O₇ groups"}, {"frequency_cm-1": 78, "symmetry": "A2u (∥ c)", "relative_intensity": 1, "raman_active": false, "kinetic_energy": "Tl 86%"}, {"frequency_cm-1": 78, "symmetry": "A1g", "relative_intensity": null, "raman_active": true, "kinetic_energy": "Tl 97%"}, {"frequency_cm-1": 83, "symmetry": "A1u", "relative_intensity": null, "raman_active": false, "kinetic_energy": "O 100%", "motion": "bends V₂O₇ groups"}, {"frequency_cm-1": 110, "symmetry": "A2u (∥ c)", "relative_intensity": 2, "raman_active": false, "kinetic_energy": "V 39%, Tl 34%, O 27%", "motion": "shifts V₂O₇ groups"}, {"frequency_cm-1": 128, "symmetry": "Eg", "relative_intensity": null, "raman_active": true, "kinetic_energy": "O 53%, V 31%, Tl 15%", "motion": "turns V₂O₇ groups"}, {"frequency_cm-1": 154, "symmetry": "Eu (⊥ c)", "relative_intensity": 8, "raman_active": false, "kinetic_energy": "O 91%", "motion": "bends V₂O₇ groups"}, {"frequency_cm-1": 247, "symmetry": "Eg", "relative_intensity": null, "raman_active": true, "kinetic_energy": "O 87%", "motion": "bends V₂O₇ groups"}, {"frequency_cm-1": 271, "symmetry": "A1g", "relative_intensity": null, "raman_active": true, "kinetic_energy": "O 69%, V 29%", "motion": "bends V₂O₇ groups"}, {"frequency_cm-1": 317, "symmetry": "Eu (⊥ c)", "relative_intensity": 2, "raman_active": false, "kinetic_energy": "O 100%", "motion": "bends V₂O₇ groups"}, {"frequency_cm-1": 324, "symmetry": "Eg", "relative_intensity": null, "raman_active": true, "kinetic_energy": "O 87%", "motion": "bends V₂O₇ groups"}, {"frequency_cm-1": 342, "symmetry": "Eu (⊥ c)", "relative_intensity": 0, "raman_active": false, "kinetic_energy": "O 80%, V 19%", "motion": "bends V₂O₇ groups"}, {"frequency_cm-1": 347, "symmetry": "A2u (∥ c)", "relative_intensity": 6, "raman_active": false, "kinetic_energy": "O 77%, V 22%", "motion": "bends V₂O₇ groups"}, {"frequency_cm-1": 483, "symmetry": "A1g", "relative_intensity": null, "raman_active": true, "kinetic_energy": "V 60%, O 40%", "motion": "stretches V–O symmetrically"}, {"frequency_cm-1": 747, "symmetry": "A2u (∥ c)", "relative_intensity": 28, "raman_active": false, "kinetic_energy": "O 78%, V 22%", "motion": "stretches V–O"}, {"frequency_cm-1": 800, "symmetry": "Eg", "relative_intensity": null, "raman_active": true, "kinetic_energy": "O 62%, V 38%", "motion": "stretches V–O antisymmetrically"}, {"frequency_cm-1": 804, "symmetry": "Eu (⊥ c)", "relative_intensity": 100, "raman_active": false, "kinetic_energy": "O 62%, V 38%", "motion": "stretches V–O antisymmetrically"}, {"frequency_cm-1": 877, "symmetry": "A1g", "relative_intensity": null, "raman_active": true, "kinetic_energy": "O 89%", "motion": "stretches V–O symmetrically"}, {"frequency_cm-1": 896, "symmetry": "A2u (∥ c)", "relative_intensity": 2, "raman_active": false, "kinetic_energy": "O 100%", "motion": "stretches V–O"}]}, "structure": {"cell": {"a": 5.955, "c": 7.734}, "sites": [["Tl", "2d", "1/3", "2/3", 0.0873], ["Tl", "2d", "1/3", "2/3", 0.5778], ["V", "2c", 0, 0, 0.2327], ["O", "1a", 0, 0, 0], ["O", "6i", 0.1556, 0.8444, 0.3014]], "relaxed_in": "r²SCAN", "starting_structure": "a measured one from the Crystallography Open Database"}, "ground_state": {"method": "r²SCAN", "program": "dft", "energy_above_hull_meV_per_atom": 0, "magnetic_order": "none"}, "notes_on_the_results": {"notes": ["The Born charges, as means over directions and each element's atoms, are 1.99 for Tl, 4.07 for V and −2.30 for O. A line's dipole needn't follow from the mean Born charges, since their principal values run from −4.80 to −0.69 for O."]}, "run_times": {"this_property": ["r²SCAN DFPT Γ-point phonons, permittivity and Born charges with their ground state (13 atoms, 100 k-points, further k-points of its own for the field's response): 59 s on 4 vCPUs (AMD EPYC 9R05)."]}}